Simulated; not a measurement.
{"formula": "ZrMoCr4", "space_group": "F-43m", "property": "magnetic ordering temperature, exchange couplings and magnons", "method": {"name": "r²SCAN linear response, with a classical Monte Carlo", "program": "The DFT code and UppASD 6.0.2"}, "notes": ["The spins are turned slightly, with all the electrons free to relax, and the energy is mapped on E = −Σ J e·e over pairs of unit vectors, so a positive J favours parallel spins.", "The model leaves out anisotropy, which can hold a collinear order against a small gain.", "The Curie–Weiss temperature is much rougher than an ordering temperature, and can have the wrong sign where couplings compete.", "A coupling's neighbours are the number of such pairs that an atom of its first site has, on average.", "The remaining notes are on the crystal's structure and ground state.", "r²SCAN puts the magnetic metals Cr, Fe and Co too low in energy beside many of their compounds, so one that has been made can seem unstable, most of all where that element is among its competing phases.", "r²SCAN can give a metal moments that are too large, or that the real one lacks, and can choose the wrong order."], "caution": "Some of these results are doubtful; see the notes after them.", "structure": {"cell": {"a": 6.97}, "sites": [["Zr", "4a", 0, 0, 0], ["Mo", "4c", 0.25, 0.25, 0.25], ["Cr", "16e", 0.6246, 0.6246, 0.6246]], "relaxed_in": "r²SCAN", "starting_structure": "a calculated one from the Alexandria database"}, "values": {"neel_temperature_K": null, "mean_field_temperature_K": null, "curie_weiss_temperature_K": -786, "model_keeps_the_order": false, "magnon_bandwidth_meV": null, "mean_spins_with_what_they_induce_μB": {"Cr": 0.8}, "chief_couplings": [{"pair": "Cr–Cr", "distance_Å": 2.46, "neighbours": 6, "spins": "67% opposed", "J_meV": {"from": -30.6, "to": -22.6}}, {"pair": "Cr–Cr", "distance_Å": 4.27, "neighbours": 12, "spins": "33% opposed", "J_meV": {"from": -3.6, "to": -1.5}}, {"pair": "Cr–Cr", "distance_Å": 4.93, "neighbours": 12, "spins": "67% opposed", "J_meV": {"from": -4.4, "to": -3.0}}, {"pair": "Cr–Cr", "distance_Å": 5.51, "neighbours": 12, "spins": "67% opposed", "J_meV": {"from": 0.1, "to": 2.3}}, {"pair": "Cr–Cr", "distance_Å": 6.52, "neighbours": 24, "spins": "33% opposed", "J_meV": {"from": 0.3, "to": 0.9}}, {"pair": "Cr–Cr", "distance_Å": 7.39, "neighbours": 18, "spins": "67% opposed", "J_meV": {"from": -1.3, "to": 1.2}}]}, "ground_state": {"method": "r²SCAN", "program": "dft", "energy_above_hull_meV_per_atom": 277, "magnetic_order": "antiferromagnetic", "kind_of_order_is_decided_in_this_method": false}, "notes_on_the_results": {"notes": ["The state that began with all its spins parallel has lost its moments, and lies 2.7 meV per spin above this order in r²SCAN, which is far less than parallel spins do in the model. So its spins don't follow the model, and none of these values can be relied on.", "In this calculation it is a metal.", "All of one atom's couplings add up to: Cr +65.3 meV. In such a sum each counts as positive where it favours this order. The model fades them out between 12 and 24 Å, and each sum is of the faded ones, though the chief couplings are given whole. Pairs that the crystal's symmetry relates have different couplings in this order, which no Heisenberg model on a rigid lattice would give. One cause may be that the order strains the cell, so that the pairs' lengths differ from those listed by up to 0.07 Å. The couplings are therefore averaged, and then add up to: Cr +59.0 meV. In the model, parallel spins lie 131 meV per spin above this order, with the structure held.", "Cooled in UppASD, the model ends in a spiral or canted state, 1.7 meV per spin below this order. That gain is 5.5% of the cooled state's energy. In that state the Cr–Cr pairs at 2.46 Å that are opposed in this order have a mean cosine of −0.50, and the Cr–Cr pairs at 2.46 Å that are parallel in this order have a mean cosine of 0.00. That is for the averaged couplings. With those that were calculated, a small turn lowers this order's energy.", "In a classical Monte Carlo (UppASD) the cooled state orders at 58 K, against 242 K in mean field. Since that state isn't the collinear order that was calculated, neither of its temperatures is given as a value. Couplings from small turns may not hold so far from the calculated order, so they suggest only that turning some spins would lower it. Moments this small change their size as they turn, which the model leaves out, so the temperatures may be wrong by a factor of two or more.", "The response is on a k-mesh of 500 points, with a smearing of 0.1 eV.", "A metal's distant couplings converge slowly. In our test on 142 metals of up to 16 atoms, by the force theorem, a k-mesh 1.5 times as fine, with the couplings faded out by 36 Å, changed the mean-field temperature by a median 1%. It changed those stiffnesses and magnon speeds that we would give as values by a median 3%, and one in ten by over 14%, and it reversed the order's stability against small turns in 9 of the metals.", "The remaining notes are on the crystal's structure and ground state.", "The magnetic order is undecided, since the lowest states are too close to rank with confidence.", "In its magnetic order, a distortion strains the crystal by up to 1.1%, which is averaged out in the structure that is given."]}, "run_times": {"this_property": ["r²SCAN single point (12 atoms, 96 k-points, spin-polarised, light settings): 52 s on 4 vCPUs (Intel Xeon).", "r²SCAN single point with exchange couplings (12 atoms, 500 k-points, spin-polarised): 47 min on 16 vCPUs (Intel Xeon).", "UppASD, classical Heisenberg Monte Carlo temperature scan with the model's ground state (8 spins and 10,880 couplings per cell, supercells of some thousands of spins): 36 min on 4 vCPUs (Intel Xeon).", "Together these used 15 vCPU-hours."]}}